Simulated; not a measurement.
{"formula": "RhCuZn2", "space_group": "Fm-3m", "property": "optical response and colour of a metal", "method": {"name": "r²SCAN", "program": "dft", "known_error": "In our tests on 21 metals, its reflectance near 633 nm missed the measured one by 4 percentage points in the median, but by 19 to 28 in copper, TiN and AuAl₂, and in an earlier test by 38 in VN."}, "notes": ["The spectrum is that of independent particles, without local fields or spin–orbit coupling. The free electrons' damping isn't calculated, but taken as 0.1 eV. The transitions between bands are smeared by 0.1 eV, and their lifetimes, which would smooth peaks and dips, are left out.", "A reflectance is a flat surface's at normal incidence, and the colour is that of its mirror reflection in daylight. They and ε are means over polarisations. The film is free-standing and has that mean ε, and the sunlight is AM1.5G. The sphere is far smaller than the wavelength, and a value for a range is a mean over photon energy.", "r²SCAN puts the filled d bands of Cu too high, so any transitions from them begin too low, in a true metal by some tenths of an eV.", "The lowest plasmon is taken as the first energy at which ε₁ rises through zero with an ε₂ under 2, or under 5 if that zero is sharp. The strongest peak of energy loss can lie far higher. Over 8 eV ε₁ often grazes zero, so the plasmon can be many eV wide, and another zero could have counted. Its energy hasn't been tested against measurement."], "structure": {"cell": {"a": 5.911}, "sites": [["Rh", "4a", 0, 0, 0], ["Cu", "4b", 0.5, 0.5, 0.5], ["Zn", "8c", 0.25, 0.25, 0.25]], "relaxed_in": "r²SCAN", "starting_structure": "a calculated one from the Open Quantum Materials Database"}, "values": {"unscreened_plasma_energy_of_free_electrons_eV": 7.17, "lowest_plasmon_eV": 13.62, "interband_onset_eV": null, "reflectance_percent": {"450 nm": 44, "550 nm": 59, "633 nm": 63, "650 nm": 64}, "permittivity_at_633_nm": {"ε1": -8.5, "ε2": 13}, "interband_ε2": {"0.5 eV": 40, "0.75 eV": 25, "1 eV": 6.5, "1.25 eV": 5.2, "1.5 eV": 9.6, "2 eV": 12, "3 eV": 8.1, "5 eV": 8.1}, "plasmonic_quality_−ε1/ε2_at_633_nm": 0.65, "colour_CIELAB": {"L*": 81, "a*": -1, "b*": 14, "C*": 14}, "sunlight_absorbed_by_an_opaque_piece_percent": 32, "daylight_through_a_10_nm_film_percent": 37, "absorption_of_a_small_sphere_in_water_um2_per_um3": {"400 to 700 nm": 27, "700 to 1350 nm": 5.7}, "mean_interband_ε2_from_800_to_2500_nm": 15}, "ground_state": {"method": "r²SCAN", "program": "dft", "energy_above_hull_meV_per_atom": 52, "magnetic_order": "none"}, "notes_on_the_results": {"notes": ["The mean ε₁ first rises through zero at 3.72 eV, but with an ε₂ of 6.0 that is too damped to count as a plasmon. The lowest zero that is sharp, or has little loss, is the plasmon at 13.62 eV.", "Up to 8 eV, the mean ε₂ of the transitions between bands has local peaks of 15 at 1.8 eV, 11 at 4.7 eV and 8.0 at 7.1 eV. It is already over 1 at 0.3 eV, the lowest energy that is looked at, so no onset is given. A clear window, in which it stays under 1 just above the plasmon, is looked for only where the plasmon lies under 5 eV.", "Between 0.5 and 5 eV, a small sphere of it in water absorbs with its most prominent peak at 3.70 eV, where its cross-section for each volume is 49 μm² per μm³ and ε is −0.09 + 6.1i. The sphere's plasmon needs ε₁ near −3.5 and a small ε₂.", "The remaining notes are on the crystal's structure and ground state.", "The crystal lies 52 meV per atom above another structure of this formula, one from OQMD in space group P4/mmm."]}, "run_times": {"this_property": ["r²SCAN single point with independent-particle optics (4 atoms, 11×11×11 k-mesh, 55 bands, k·p interpolation between the k-points): 21 s on 4 vCPUs (AMD EPYC)."]}}